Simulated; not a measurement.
{"formula": "Cd3BeTe4", "space_group": "P-43m", "property": "Seebeck coefficient against doping and temperature", "of": {"carriers": "electrons"}, "method": {"name": "Boltzmann equation at a constant relaxation time, on r²SCAN's bands with spin–orbit coupling and without rVV10", "program": "The DFT code and BoltzTraP2 26.3.1", "known_error": "In our only tests with gaps over 1 eV in r²SCAN, on three oxides and TiCoSb, whose gaps reach 2.2 eV, it fell short of all 14 measured coefficients, typically by a third."}, "notes": ["BoltzTraP2 interpolated the bands from 66 k-points that symmetry leaves distinct, and misses further points near the edges by about 1 meV.", "Each mass is that of one parabolic band with as many electrons and the same conductivity or Seebeck coefficient.", "While one sign of carrier conducts, the coefficient depends on how the relaxation time changes with energy, and not on its length. The second set of values has scattering in proportion to the density of states, which in doped crystals missed measurements by more, nearly always falling short, and sometimes had the wrong sign.", "Doping only moves the Fermi level in the static crystal's bands, which is crude at 10²¹ per cm³. Phonon drag and polarons are left out, and whether the crystal can be so doped or so heated isn't calculated.", "The remaining notes are on the crystal's structure and ground state.", "The gap in r²SCAN+rVV10 is typically 20 to 30% too narrow, by our tests.", "With spin–orbit coupling a gap in r²SCAN+rVV10 is usually too narrow, so it needn't be nearer the real one than the gap without."], "caution": "Some of these results are doubtful; see the notes after them.", "values": {"net_doping_per_cm3": [1e+18, 1e+19, 1e+20, 1e+21], "seebeck_coefficient_microvolt_per_K": {"300 K": [-236, -84, -24, null], "600 K": [-326, -149, -58, null], "900 K": [-387, -203, -100, null]}, "seebeck_coefficient_with_scattering_by_density_of_states_microvolt_per_K": {"300 K": [-186, -48, 4, null], "600 K": [-269, -97, 8, null], "900 K": [-321, -136, -2, null]}, "conductivity_over_relaxation_time_1e18_per_ohm_m_s": {"300 K": [0.2, 1.8, 12, null], "600 K": [0.19, 1.7, 12, null], "900 K": [0.17, 1.6, 11, null]}, "undoped_seebeck_coefficient_microvolt_per_K": {"900 K": -550}, "undoped_seebeck_coefficient_with_scattering_by_density_of_states_microvolt_per_K": {"900 K": -822}, "undoped_conductivity_over_relaxation_time_1e18_per_ohm_m_s": {"900 K": 0.00049}, "undoped_carriers_of_each_sign_per_cm3": {"900 K": 2400000000000000.0}, "fermi_level_above_the_conduction_band_bottom_eV": {"300 K": [0.0, 0.12, 0.45, null], "600 K": [-0.06, 0.09, 0.43, null], "900 K": [-0.15, 0.05, 0.39, null]}, "conductivity_mass_in_electron_masses": {"300 K": [0.14, 0.15, 0.23, null], "600 K": [0.15, 0.16, 0.24, null], "900 K": [0.17, 0.18, 0.25, null]}, "seebeck_mass_in_electron_masses": {"300 K": [0.13, 0.14, 0.17, null], "600 K": [0.14, 0.14, 0.21, null], "900 K": [0.15, 0.15, 0.26, null]}, "highest_power_factor_over_relaxation_time_1e10_W_per_m_K2_s": {"300 K": 1.4, "600 K": 6.1, "900 K": 18}, "doping_at_that_power_factor_per_cm3": {"300 K": 4e+18, "600 K": 1e+20, "900 K": 2e+20}, "seebeck_coefficient_at_that_power_factor_microvolt_per_K": {"300 K": -132, "600 K": -63, "900 K": -102}, "with_a_coefficient_of_at_least_100_microvolt_per_K": {"highest_power_factor_over_relaxation_time_1e10_W_per_m_K2_s": {"600 K": 3.8}, "doping_at_that_power_factor_per_cm3": {"600 K": 1e+19}, "seebeck_coefficient_at_that_power_factor_microvolt_per_K": {"600 K": -137}}, "gap_of_these_bands_eV": 1.49}, "structure": {"cell": {"a": 6.294}, "sites": [["Cd", "3c", 0, 0.5, 0.5], ["Be", "1a", 0, 0, 0], ["Te", "4e", 0.2278, 0.2278, 0.2278]], "relaxed_in": "r²SCAN+rVV10", "starting_structure": "a calculated one, made by putting other elements into a structure from the Materials Project or the Crystallography Open Database and relaxing it with the learned potential PET-OMat"}, "ground_state": {"method": "r²SCAN+rVV10", "program": "dft", "energy_above_hull_meV_per_atom": 30, "magnetic_order": "none"}, "notes_on_the_results": {"notes": ["The bands have a gap of 1.49 eV, against a gap of 1.75 eV without spin–orbit coupling.", "Within 0.3 eV of their bottom, the conduction bands have minima at Γ (one valley).", "The undoped values hang on the gap, and the coefficient above all on the assumption that electrons and holes have the same relaxation time. At 900 K they hold only for a perfect crystal, since a real one's defects can outnumber so few carriers. At 900 K the coefficient can be tens of μV/K off, since the sums count no state over 18 kT from the Fermi level. At 300 and 600 K the gap is too wide for the sums to give them.", "A null Seebeck coefficient at one doping is where the Fermi level would lie over 0.5 eV beyond the gap, which wasn't calculated.", "The highest power factor is sought among the dopings of 10¹⁷ to 10²¹ per cm³ that give the coefficient the carriers' own sign, and leave the Fermi level within 0.5 eV of the gap. At 600 and 900 K it is still rising at one of those limits. At 600 K its coefficient is under 100 μV/K in size, so the carriers' own conduction of heat would leave a poor thermoelectric."]}, "run_times": {"this_property": ["r²SCAN single point, 2 runs (8 atoms): 6 s (54 k-points) and 12 s (256 k-points) on 4 vCPUs (AMD EPYC).", "r²SCAN single point with band energies, 2 runs (8 atoms, 54 k-points): 6 s (bands at 8 k-points) and 7 s (bands at 19 k-points) on 4 vCPUs (AMD EPYC).", "r²SCAN+SOC single point with band energies, 4 runs (8 atoms, 54 k-points): from 25 s (bands at 19 k-points) to 98 s (bands at 57 k-points) on 4 vCPUs, summing to 3.5 min.", "BoltzTraP2, band interpolation and Boltzmann transport (8 atoms, 22 bands, 66 irreducible k-points): 12 s on 4 vCPUs (AMD EPYC).", "BoltzTraP2, band interpolation and search for valleys (8 atoms, 22 bands, 66 irreducible k-points): 5 s on 4 vCPUs (Intel Xeon).", "Together these used 17 vCPU-minutes."]}}